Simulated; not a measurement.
{"formula": "Cs3Tl3PbCl8", "space_group": "R-3m", "property": "relaxed structure and formation energy", "method": {"name": "r²SCAN+rVV10", "program": "dft"}, "notes": ["A learned potential took the relaxation's first steps, and DFT finished it. No distortion of lower symmetry was looked for, except any that an order of spins or orbitals brings, so the crystal may be unstable against one.", "The values with spin–orbit coupling rest on a further run, with no atom moved. All the others leave it out. In our tests on four compounds of Pb, formation energies lay 0.12 eV per atom below measured enthalpies on average without the coupling, and 0.03 below with it.", "The hull is built from a list of measured and predicted phases of these elements, in the same method. Most of those were relaxed by a learned potential and then loosely by DFT, which in a few left the potential's cell as it was.", "Without spin–orbit coupling, which lowers free atoms of Tl, Pb, Bi and Po, the cohesive energy is too high.", "A label such as Cl1 counts that element's sites, in the structure's order.", "The formation energy is relative to bcc Cs, hcp Tl, fcc Pb and Cl₂ molecules.", "Our list of phases has no other structure of this formula, so none was compared.", "Without spin–orbit coupling, the gap in r²SCAN+rVV10 of a halide of Tl or Pb is typically about 10% too narrow.", "With spin–orbit coupling a gap in r²SCAN+rVV10 is usually too narrow, so it needn't be nearer the real one than the gap without."], "values": {"formation_energy_eV_per_atom": -1.666, "energy_above_hull_meV_per_atom": 57, "cohesive_energy_eV_per_atom": 3.2, "band_gap_eV": 3.79, "gap_is_direct": false, "least_direct_gap_eV": 3.82, "density_g_per_cm3": 4.35, "volume_Å3_per_atom": 38.24, "magnetic_order": "none", "formation_energy_with_spin_orbit_eV_per_atom": -1.608, "band_gap_with_spin_orbit_eV": 3.51, "least_direct_gap_with_spin_orbit_eV": 3.53, "dimensions_of_bonding": 3, "is_polar": false, "nearest_neighbours_Å": {"Pb–Cl": 2.91, "Tl–Cl": 3.2, "Cs–Cl": 3.41}, "neighbours": {"Cs": "6 Cl (2 at 3.41 and 4 at 3.43 Å) [CsCl₆ octahedron, angles 74 to 106°]", "Tl": "6 Cl (2 at 3.20 and 4 at 3.22 Å) [TlCl₆ octahedron, angles 79 to 101°]", "Pb": "6 Cl at 2.91 Å [PbCl₆ octahedron]", "Cl1": "3 Tl at 3.20 Å and 3 Cs at 3.41 Å", "Cl2": "1 Pb at 2.91 Å, 2 Tl at 3.22 Å and 2 Cs at 3.43 Å"}, "lowest_mixture_of_other_formulas": [{"formula": "Cs4PbCl6", "space_group": "R-3c", "share_of_atoms": 0.524, "formation_energy_eV_per_atom": -2.113, "structure_is_from": "the Materials Project"}, {"formula": "TlCl", "space_group": "Pm-3m", "share_of_atoms": 0.4, "formation_energy_eV_per_atom": -1.214, "structure_is_from": "the Materials Project"}, {"formula": "CsPb2Cl5", "space_group": "I4/mcm", "share_of_atoms": 0.076, "formation_energy_eV_per_atom": -1.71, "structure_is_from": "the Materials Project"}], "energy_above_that_mixture_meV_per_atom": 57}, "structure": {"cell": {"a": 9.11, "c": 23.945}, "sites": [["Cs", "9d", 0.5, 0, 0.5], ["Tl", "9e", 0.5, 0, 0], ["Pb", "3a", 0, 0, 0], ["Cl", "6c", 0, 0, 0.2574], ["Cl", "18h", 0.1511, 0.8489, 0.0695]], "relaxed_in": "r²SCAN+rVV10", "before_relaxation": {"source": "a calculated one from the Alexandria database", "space_group": "R-3m", "cell": {"a": 9.409, "c": 24.015}, "sites": [["Cs", "9d", 0.5, 0, 0.5], ["Tl", "9e", 0.5, 0, 0], ["Pb", "3a", 0, 0, 0], ["Cl", "6c", 0, 0, 0.2567], ["Cl", "18h", 0.1485, 0.8515, 0.0689]]}}, "notes_on_the_results": {"notes": ["Through its 6 Cl, Tl shares edges with 4 Tl and 2 Pb. Through its 6 Cl, Pb shares edges with 6 Tl. That count leaves out Cs.", "No moments survive from a start with parallel spins.", "The band gap is indirect, from the zone-boundary point k = (0.5, 0, 0.5) to the zone-boundary point k = (0, 0, 1.5). The least direct gap lies at the zone-boundary point k = (0, 0, 1.5). Here k is in the reciprocal axes of the conventional cell."], "on_the_method": {"known_error": "On compounds with a large volume per atom in our tests, it missed measured formation enthalpies by 0.06 eV per atom and volumes by 1.7% on average. Its competing phases and elements may have used any of our builds. Put on one zero, their energies agreed within 0.13 meV per atom in nine of ten, but about one magnetic run in fifty ended in another state."}}, "run_times": {"relaxation_and_ground_state": ["The learned potential PET-MAD, first guess at the structure, which DFT may not use (15 atoms): 11 s on 4 vCPUs (AMD EPYC).", "r²SCAN+rVV10 single point, 2 runs (15 atoms, 16 k-points): 12 s and 28 s (spin-polarised) on 4 vCPUs (Intel Xeon).", "r²SCAN+rVV10 relaxation (15 atoms, 16 k-points, 6 steps): 35 s on 4 vCPUs (Intel Xeon).", "r²SCAN+rVV10 relaxation (15 atoms, 4×4×4 k-mesh, 2 steps): 12 s on 16 vCPUs (Intel Xeon).", "r²SCAN+rVV10 single point with band energies, 2 runs (15 atoms, 16 k-points): 9 s (bands at 30 k-points) and 9 s (bands at 24 k-points) on 16 vCPUs (Intel Xeon).", "r²SCAN+rVV10+SOC single point with band energies, 2 runs (15 atoms, 16 k-points): 17 s (bands at 8 k-points) and 22 s (with a search for the band edges over many further k-points) on 16 vCPUs (Intel Xeon).", "Together these used 24 vCPU-minutes."]}}